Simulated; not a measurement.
{"material": "amorphous SiO₂/largely crystalline HfO₂ with an oxide layer of 75% Y and 25% Li", "family": "dipole layers between amorphous silica and largely crystalline hafnia", "design": {"dopant": "Li", "codopant": "Y", "share": 75}, "added_cations_1e14_per_cm2": {"Li": 1.81, "Y": 5.44}, "method": "Learned potentials made this structure. NEP89 quenched the two films, and PET-MAD relaxed them, and then, with every mass set to 25 u, melted the middle of the stack at 5000 K, held it at 3200 K for 4.5 ps, cooled it to 1400 K in 9 ps and then to 100 K, and relaxed it. r²SCAN at 500 eV (PAW, Γ point, dipole correction) then relaxed it for up to 12 steps, towards 0.12 eV/Å. Atoms tagged 0 stayed where the potentials put them, and those tagged 2 moved as one body. The undoped stacks' and crystalline oxides' values were calculated beforehand in the DFT code, with the same PAW files. A threshold shift is the vacuum step of a blank, which is the same stack with a layer of HfO₂, less this stack's.", "check_against_measurements": "This method missed its check: for six elements, differences between mean shifts were 0.32 V off, where 0.25 was allowed and predicting no change gives 0.44. That supports a large change's direction, and not its size. The other quantities are unchecked. No measured shift was compared for Li. Measured with Y alone, in other stacks: −0.14 V for 0.1 nm of its oxide, and −0.22 V for 0.7 nm (Zheng et al., IEEE Transactions on Electron Devices, 2022).", "limits": "There is no silicon channel, gate metal or fixed charge, and the layer was put at the interface by hand. The potentials have no explicit long-range electrostatics. PET-MAD's energies favour large dipoles more than r²SCAN's do, so it probably exaggerates differences between layers. The slab's free faces can set its gap. The melt's height is fixed by an assumed volume for each oxide, which the added thickness mostly repeats.", "note": "This is one small glass. Its step scatters from glass to glass by 0.6 to 1.2 V, depending on the layer, so only the mean of many is a prediction. A state's shares are as the DFT code divides it among the atoms, and another division would give other shares.", "zero_of_the_shifts": "The blank only adds HfO₂ to HfO₂, which should shift nothing, yet its vacuum step lies 0.26 ± 0.05 V from that of the stack with no layer, for an unknown cause. So the zero of these shifts is unsure by about that much, and those from the blank were mostly more negative than the measured ones.", "threshold_shift_of_all_cells_V": {"mean": -0.529, "standard_error": 0.073, "cells": 128, "mean_from_the_stack_with_no_layer": -0.265}, "r2SCAN": {"vacuum_step_hafnia_less_silica_eV": 0.01, "slab_gap_eV": 3.79, "highest_filled_state_shares": {"O": 0.95, "Si": 0.0, "Hf": 0.05, "Y": 0.0, "Li": 0.0}, "lowest_empty_state_shares": {"O": 0.62, "Si": 0.08, "Hf": 0.09, "Y": 0.18, "Li": 0.02}, "threshold_shift_V": -1.361, "largest_force_left_eV_per_angstrom": 0.068, "dopants": {"Li": {"effective_coordination_number": 2.24, "oxygen_bond_angstrom": 1.882, "share_of_its_oxygens_on_Si": 0.8, "share_of_its_oxygens_on_Hf": 0.6}, "Y": {"effective_coordination_number": 4.79, "oxygen_bond_angstrom": 2.251, "share_of_its_oxygens_on_Si": 0.41, "share_of_its_oxygens_on_Hf": 0.68}}, "Si_O_Si_bridges": 42, "oxygens_on_one_Si": 12, "O_O_bonds": 0}, "structure_from_the_learned_potentials": {"cell_angstrom": [10.5, 10.5, 29.0], "elements": "O O O O Si O O Si O Si O Si O O O O O Si Si O O Si Si Si O Si O O O Si O O O Si Si O O O Si O Si O O Si O Si O O Si O O O O O Si O O O O O O Si O Si Si O O O Si O O Si O O Hf O O O O O Hf O Hf Hf O O O Hf Hf O Hf Hf O O Hf Hf O O O O O O O O O Hf O O Hf Hf O O O O O O O Hf O O O Hf Hf Hf O Hf Hf O O O Hf O O O Hf O O O Hf O Hf O Hf O Y O Y Y Y O O Li O O O O O Y O O Y Li", "tags": "111010101100111010101010011111110101000001110000000000011001110011110001112212122212112122222111111122121221212212112121112111222212211221112122111111111111111111", "positions_angstrom": [[2.936, 5.013, 11.736], [7.532, 7.94, 10.016], [9.811, 2.545, 12.217], [5.884, 2.443, 5.673], [0.454, 0.115, 10.791], [0.564, 1.267, 5.588], [7.453, 1.352, 12.346], [8.22, 1.629, 8.473], [9.118, 6.125, 9.476], [4.015, 5.108, 10.504], [4.979, 0.571, 7.439], [3.121, 4.092, 7.856], [6.25, 0.291, 14.234], [0.645, 9.468, 9.712], [0.548, 7.842, 15.843], [8.508, 2.124, 5.434], [9.372, 0.127, 11.147], [9.2, 8.319, 6.05], [1.587, 8.313, 9.158], [8.0, 7.351, 5.444], [5.564, 1.082, 9.934], [5.835, 0.018, 8.692], [7.942, 7.846, 11.609], [1.862, 1.843, 8.95], [3.276, 1.653, 5.804], [4.428, 7.785, 9.237], [8.368, 2.198, 9.972], [3.135, 4.993, 9.169], [0.158, 5.352, 11.621], [1.559, 5.351, 12.553], [7.515, 6.534, 12.487], [1.091, 6.945, 9.865], [7.012, 6.582, 7.722], [10.222, 6.544, 10.588], [3.934, 6.487, 6.343], [3.082, 8.551, 9.704], [9.583, 1.3, 7.67], [5.411, 6.386, 5.649], [4.66, 1.943, 6.623], [0.157, 7.94, 5.401], [6.974, 6.236, 6.12], [1.74, 6.628, 13.463], [3.149, 1.999, 9.909], [8.768, 1.616, 11.42], [1.915, 0.639, 7.859], [9.534, 1.0, 6.067], [1.792, 3.168, 7.988], [2.84, 7.321, 5.484], [8.152, 7.243, 8.682], [7.395, 0.229, 8.285], [2.162, 9.77, 5.598], [4.149, 7.168, 7.785], [7.429, 4.682, 5.802], [3.195, 5.057, 6.568], [1.643, 8.293, 5.981], [4.349, 1.915, 12.221], [4.751, 6.58, 10.33], [9.048, 9.944, 5.799], [7.467, 2.858, 7.715], [9.603, 7.748, 11.54], [4.993, 3.799, 10.574], [7.535, 10.473, 13.304], [4.41, 3.12, 7.712], [1.981, 0.748, 6.213], [4.583, 2.173, 10.657], [0.716, 1.552, 10.042], [5.485, 8.999, 9.056], [1.229, 0.013, 12.189], [7.337, 3.072, 6.107], [9.196, 7.953, 7.653], [1.437, 8.235, 7.578], [2.042, 8.253, 16.356], [8.951, 10.467, 14.098], [0.974, 4.378, 17.268], [2.226, 0.521, 23.171], [0.473, 6.92, 23.595], [9.052, 9.714, 16.89], [2.229, 9.768, 21.587], [8.617, 2.659, 14.871], [5.727, 9.775, 21.583], [9.225, 0.522, 23.169], [5.726, 7.248, 21.784], [9.219, 9.092, 19.106], [5.726, 0.525, 23.167], [5.631, 6.212, 18.857], [0.515, 3.075, 19.863], [5.726, 1.998, 21.777], [5.816, 4.429, 19.501], [7.477, 8.362, 22.067], [7.477, 4.479, 23.54], [5.726, 5.774, 23.172], [0.478, 3.107, 22.069], [3.977, 4.478, 23.544], [6.592, 4.354, 14.316], [8.921, 7.657, 16.22], [9.398, 1.028, 15.878], [9.156, 7.35, 18.074], [3.14, 2.176, 14.591], [4.663, 0.91, 16.337], [6.017, 3.506, 17.645], [0.476, 4.477, 23.54], [9.227, 7.243, 21.774], [7.415, 8.325, 14.983], [7.479, 6.922, 23.594], [2.788, 9.479, 15.567], [7.477, 3.112, 22.066], [2.226, 7.24, 21.781], [7.428, 8.67, 19.917], [3.975, 8.36, 22.071], [3.936, 7.085, 18.307], [7.476, 9.729, 23.542], [0.475, 9.727, 23.538], [7.498, 3.324, 19.922], [2.226, 1.99, 21.779], [1.114, 4.15, 13.59], [1.536, 0.431, 17.902], [3.974, 6.92, 23.599], [5.688, 9.592, 19.412], [9.227, 1.993, 21.779], [3.971, 0.404, 19.313], [9.023, 2.474, 17.362], [2.194, 9.825, 19.411], [3.976, 3.111, 22.069], [6.609, 6.511, 14.381], [3.05, 2.604, 17.484], [9.219, 2.378, 19.327], [2.226, 5.771, 23.172], [5.726, 4.526, 21.585], [3.976, 1.67, 23.595], [3.978, 9.729, 23.544], [2.54, 1.057, 16.258], [7.475, 1.672, 23.592], [9.224, 9.771, 21.584], [9.458, 0.54, 19.274], [4.91, 1.83, 18.163], [9.227, 4.52, 21.583], [0.476, 1.668, 23.598], [2.934, 6.872, 16.223], [2.071, 3.845, 18.769], [2.912, 5.58, 18.949], [9.226, 5.773, 23.166], [6.482, 0.68, 18.6], [0.477, 8.357, 22.066], [2.228, 4.519, 21.588], [5.386, 9.274, 15.615], [7.27, 6.217, 16.281], [8.983, 4.228, 13.389], [1.107, 5.54, 15.531], [7.767, 4.122, 16.376], [3.893, 8.398, 19.915], [0.508, 8.732, 19.94], [10.398, 9.485, 13.198], [0.744, 1.214, 15.184], [9.432, 5.636, 15.042], [4.959, 7.479, 14.356], [5.256, 8.649, 17.654], [2.254, 8.42, 17.954], [5.254, 2.278, 14.128], [7.386, 9.18, 12.321], [4.213, 3.224, 19.749], [1.558, 1.975, 13.181], [3.215, 7.508, 14.003]]}, "structure_after_r2SCAN": {"cell_angstrom": [10.5, 10.5, 29.0], "elements": "O O O O Si O O Si O Si O Si O O O O O Si Si O O Si Si Si O Si O O O Si O O O Si Si O O O Si O Si O O Si O Si O O Si O O O O O Si O O O O O O Si O Si Si O O O Si O O Si O O Hf O O O O O Hf O Hf Hf O O O Hf Hf O Hf Hf O O Hf Hf O O O O O O O O O Hf O O Hf Hf O O O O O O O Hf O O O Hf Hf Hf O Hf Hf O O O Hf O O O Hf O O O Hf O Hf O Hf O Y O Y Y Y O O Li O O O O O Y O O Y Li", "tags": "111010101100111010101010011111110101000001110000000000011001110011110001112212122212112122222111111122121221212212112121112111222212211221112122111111111111111111", "positions_angstrom": [[2.96, 5.066, 11.721], [7.536, 7.959, 9.987], [9.77, 2.486, 12.251], [5.884, 2.443, 5.673], [0.447, 0.07, 10.793], [0.564, 1.267, 5.588], [7.434, 1.3, 12.281], [8.22, 1.629, 8.473], [9.088, 6.083, 9.431], [4.039, 5.104, 10.499], [4.979, 0.571, 7.439], [3.121, 4.092, 7.856], [6.166, 0.242, 14.121], [0.664, 9.439, 9.71], [0.43, 7.718, 15.74], [8.508, 2.124, 5.434], [9.356, 0.095, 11.065], [9.2, 8.319, 6.05], [1.588, 8.273, 9.161], [8.0, 7.351, 5.444], [5.552, 1.072, 9.94], [5.835, 0.018, 8.692], [7.963, 7.819, 11.572], [1.862, 1.843, 8.95], [3.276, 1.653, 5.804], [4.44, 7.771, 9.241], [8.381, 2.209, 9.961], [3.155, 4.986, 9.166], [0.175, 5.242, 11.507], [1.525, 5.327, 12.488], [7.497, 6.494, 12.407], [1.067, 6.893, 9.799], [7.012, 6.582, 7.722], [10.212, 6.465, 10.541], [3.934, 6.487, 6.343], [3.08, 8.495, 9.724], [9.583, 1.3, 7.67], [5.411, 6.386, 5.649], [4.66, 1.943, 6.623], [0.157, 7.94, 5.401], [6.974, 6.236, 6.12], [1.576, 6.627, 13.383], [3.157, 2.008, 9.892], [8.764, 1.566, 11.393], [1.915, 0.639, 7.859], [9.534, 1.0, 6.067], [1.792, 3.168, 7.988], [2.84, 7.321, 5.484], [8.152, 7.243, 8.682], [7.395, 0.229, 8.285], [2.162, 9.77, 5.598], [4.149, 7.168, 7.785], [7.429, 4.682, 5.802], [3.195, 5.057, 6.568], [1.643, 8.293, 5.981], [4.294, 1.914, 12.231], [4.803, 6.56, 10.304], [9.048, 9.944, 5.799], [7.467, 2.858, 7.715], [9.607, 7.668, 11.491], [5.005, 3.785, 10.575], [7.501, 10.432, 13.261], [4.41, 3.12, 7.712], [1.981, 0.748, 6.213], [4.575, 2.165, 10.675], [0.74, 1.524, 10.061], [5.473, 9.001, 9.042], [1.2, -0.024, 12.199], [7.337, 3.072, 6.107], [9.196, 7.953, 7.653], [1.437, 8.235, 7.578], [1.944, 8.109, 16.231], [8.909, 10.429, 14.063], [1.158, 4.651, 17.408], [2.103, 0.371, 22.975], [0.351, 6.77, 23.399], [8.9, 9.674, 16.776], [2.106, 9.618, 21.391], [8.153, 2.45, 14.881], [5.604, 9.625, 21.387], [9.102, 0.372, 22.973], [5.604, 7.098, 21.588], [9.1, 9.089, 19.01], [5.603, 0.375, 22.971], [5.793, 6.204, 18.56], [0.428, 2.977, 19.714], [5.603, 1.848, 21.581], [5.541, 4.454, 19.307], [7.354, 8.212, 21.871], [7.354, 4.33, 23.344], [5.603, 5.624, 22.976], [0.355, 2.958, 21.873], [3.854, 4.329, 23.348], [6.474, 4.357, 14.202], [8.809, 7.669, 16.147], [9.27, 1.014, 15.859], [9.036, 7.336, 17.978], [3.052, 2.136, 14.579], [4.511, 0.833, 16.22], [5.746, 3.457, 17.46], [0.353, 4.328, 23.344], [9.104, 7.093, 21.578], [7.296, 8.32, 14.854], [7.356, 6.772, 23.398], [2.635, 9.377, 15.462], [7.354, 2.962, 21.87], [2.103, 7.09, 21.585], [7.311, 8.586, 19.747], [3.852, 8.21, 21.875], [4.006, 6.963, 18.065], [7.354, 9.58, 23.346], [0.352, 9.577, 23.342], [7.291, 3.263, 19.693], [2.103, 1.841, 21.583], [1.223, 4.106, 13.526], [1.348, 0.142, 17.722], [3.851, 6.77, 23.403], [5.585, 9.49, 19.24], [9.104, 1.844, 21.583], [3.837, 0.222, 19.132], [9.076, 2.602, 17.236], [2.106, 9.61, 19.233], [3.853, 2.961, 21.873], [6.522, 6.511, 14.246], [2.788, 2.418, 17.496], [9.083, 2.406, 19.21], [2.103, 5.621, 22.976], [5.603, 4.376, 21.389], [3.853, 1.521, 23.399], [3.855, 9.579, 23.348], [2.38, 0.947, 16.179], [7.352, 1.522, 23.396], [9.101, 9.621, 21.388], [9.23, 0.557, 19.044], [4.763, 1.727, 18.077], [9.104, 4.37, 21.387], [0.353, 1.519, 23.402], [2.884, 6.763, 16.006], [2.094, 3.781, 18.84], [3.489, 5.263, 18.931], [9.103, 5.624, 22.97], [6.349, 0.592, 18.428], [0.354, 8.207, 21.87], [2.106, 4.37, 21.392], [5.229, 9.243, 15.427], [7.227, 6.21, 16.111], [8.66, 4.038, 13.38], [0.997, 5.398, 15.455], [7.598, 4.102, 16.369], [3.841, 8.203, 19.71], [0.386, 8.624, 19.767], [10.58, 9.54, 13.474], [0.604, 1.24, 15.098], [9.348, 5.267, 14.986], [4.867, 7.45, 14.177], [5.176, 8.567, 17.446], [2.188, 8.153, 17.83], [5.189, 2.233, 14.205], [7.384, 9.148, 12.262], [4.078, 2.959, 19.676], [1.59, 1.983, 13.084], [3.131, 7.266, 14.007]]}, "run_times": ["melt and quench of 2 cells with the learned potential PET-MAD, 64 runs (162 atoms): 1,920 to 5,790 s each on 4 vCPUs (AMD EPYC, Intel Xeon).", "r²SCAN relaxation, 128 runs (162 atoms): 92 to 1,271 s each on 16 vCPUs (AMD EPYC, Intel Xeon).", "HSE06 single point, 4 runs (162 atoms): 438 to 804 s each on 16 vCPUs (AMD EPYC, Intel Xeon)."]}